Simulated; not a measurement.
{"formula": "AlVO4", "space_group": "I-4", "property": "point defect", "of": {"defect": "Mo on V's site"}, "method": {"name": "DD-RSH-CAM supercell at one k-point, with the atoms held where r²SCAN left them after a search in PBEsol, and corrected for its size", "program": "VASP 6.6.1, with our DFT code for the band gap and the permittivities, and pydefect 0.10.1 for the correction", "known_error": "Seventeen donors' levels were 0.19 eV from measured ones on average, but the six deeper than 0.1 eV were 0.4 off and the worst 1.7."}, "notes": ["Charges from +1 to −1 were calculated, in a supercell of 48 atoms whose images lie 11.1 Å apart. There, at one mean-value k-point, away from Γ, VASP relaxed ten defect structures with PBEsol, and then, with r²SCAN, the best at each charge that the defect held. A relaxation stops, often at its first step in the second functional, once it is predicted to gain under 4 meV more in the first or 8 meV in the second, and that gain is counted. One that runs out of steps may have up to 50 meV left. The size correction (after Kumagai and Oba) uses a static permittivity of 4.4 to 4.5 by axis.", "Only the nearest neighbours are listed, so longer bonds may be left out.", "The remaining notes are on the crystal's structure and ground state.", "In our tests on thirteen oxides of pentavalent V, the gap in r²SCAN was from 13% narrower than the measured one to 30% wider, and more often wider."], "caution": "Some of these results are doubtful; see the notes after them.", "structure": {"cell": {"a": 5.547, "c": 7.937}, "sites": [["Al", "2a", 0, 0, 0], ["V", "2c", 0, 0.5, 0.25], ["O", "8g", 0.0438, 0.2536, 0.1267]], "relaxed_in": "r²SCAN", "starting_structure": "a calculated one from the Open Quantum Materials Database"}, "values": {"host_band_gap_eV": 8.33, "stable_charges": [1, 0], "transition_levels": [{"charges": "+1/0", "above_valence_band_eV": 5.43, "below_conduction_band_eV": 2.9}]}, "ground_state": {"method": "r²SCAN", "program": "our DFT code", "energy_above_hull_meV_per_atom": 40, "magnetic_order": "none"}, "notes_on_the_results": {"notes": ["VASP then ran DD-RSH-CAM on two of the defect's structures and on the perfect cell, with the atoms held. Those are the states that were stable in r²SCAN or might become so, with any other spin that lay lowest in PBEsol but that neither of the two could hold, and the hybrid hasn't tested any other charge. The valence-band top is the perfect cell's highest level, moved by r²SCAN's step from its k-point to the true top, and the gap of 8.3 eV is DD-RSH-CAM's by our DFT code. DD-RSH-CAM's share of exact exchange falls from 100% at short range to 40% at long range, which is the inverse of the crystal's electronic permittivity, and is half way between at 0.4 Å. Where a band edge is made of d levels whose shell isn't full, DD-RSH-CAM's gap can be far too wide: by 1 to 3 eV in the monoxides from MnO to NiO (Liu et al., 2020, J. Phys.: Condens. Matter 32, 015502). In our tests it is 0.7 eV too wide in TiO₂, whose shell is empty, and in LiCoO₂, whose cobalt has no moment, it is 6.5 eV where HSE06 gives 4.2.", "As the Fermi level rises through the gap, the defect's charge goes from +1 to 0. (+1/0) lies 5.43 eV above the valence-band top and 2.90 eV below the conduction-band bottom. No negative state was found to be stable in the gap.", "Counting from the valence-band top, the study from r²SCAN's energies, in HSE06's gap of 5.0 eV, has (+1/0) at 3.69 eV. That puts (+1/0) 1.33 eV below HSE06's conduction-band bottom.", "At a charge of +1, it has 4 O at 1.75 Å, where V had 4 O at 1.70 Å. At a charge of 0, with one unpaired electron and 85% of the atoms' spin on one Mo, it has 4 O at 1.82 Å, where V had 4 O at 1.70 Å.", "Where Mo has a partly filled d or f shell, its levels are less sure, since its structures and spins come from semilocal functionals, and a hybrid too can misplace such a shell. At a charge of −1 the extra electrons spread widely from each of the search's usual starting structures that settled in PBEsol, whose conduction band lies too low. A DX centre isn't ruled out.", "The remaining notes are on the crystal's structure and ground state.", "The crystal's relaxation moved far from the starting structure.", "The crystal lies 40 meV per atom above another structure of this formula, one from the Materials Project in space group P-1."]}, "run_times": {"this_property": ["Our DFT code, r²SCAN DFPT permittivity and Born charges with their ground state (6 atoms, 4×4×4 k-mesh, further k-points of its own for the field's response): 10 s on 4 vCPUs (AMD EPYC).", "Our DFT code, RPA@r²SCAN dielectric matrix at one q-point with its ground state (6 atoms, 4 k-points, 1,096 empty bands, 150 eV screening cutoff): 12 s on 16 vCPUs (AMD EPYC).", "Our DFT code, DD-RSH-CAM single point (6 atoms, 4×4×4 k-mesh): 15 s on 16 vCPUs (AMD EPYC).", "Our DFT code, DD-RSH-CAM's screened stand-in single point with band energies (6 atoms, 4×4×4 k-mesh, bands at 1 k-point): 25 s on 16 vCPUs (AMD EPYC).", "Our DFT code, r²SCAN single point (6 atoms, 4×4×4 k-mesh): 5 s on 4 vCPUs (AMD EPYC).", "Our DFT code, HSE06 single point with band energies (6 atoms, 4×4×4 k-mesh, bands at 1 k-point): 13 s on 16 vCPUs (AMD EPYC).", "Our DFT code, r²SCAN single point with band energies (6 atoms, 6×6×6 k-mesh, bands at 4 k-points): 6 s on 4 vCPUs (AMD EPYC).", "Our DFT code, r²SCAN DFPT Γ-point phonons, permittivity and Born charges with their ground state (6 atoms, 4×4×4 k-mesh, further k-points of its own for the field's response): 20 s on 4 vCPUs (AMD EPYC).", "pydefect, finite-size charge corrections, 11 runs: 2 to 3 s each on 4 vCPUs (AMD EPYC), summing to 24 s.", "Its runs, timed or not, include those on the perfect crystal, and the semilocal search for the defect's structures."]}}